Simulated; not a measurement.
{"formula": "Ca2MgPd2", "space_group": "Immm", "property": "vacancy", "of": {"defect": "Ca vacancy", "ends_as": "Mg on Ca's site beside a vacancy of Mg", "charge": 0}, "method": {"name": "r²SCAN supercell, relaxed in a fixed cell", "program": "dft", "known_error": "In 25 pure metals the vacancy's energy was 0.3 eV from the measured one on average and up to 1.1 eV off; no alloy or metallic compound was checked, and of magnetic compounds only two oxides, whose O vacancies were 0.3 and 0.9 eV too high."}, "notes": ["It is in a supercell of 60 atoms that repeats every 10.7 Å.", "In the compound the chemical potential of Ca is at most its element's, and wherever it is lower, the vacancy costs less by as much."], "values": {"formation_energy_with_its_atom_put_in_its_element_eV": 1.85, "the_same_with_no_atom_moved_eV": 2.53, "element_as": "fcc Ca (space group Fm-3m)", "change_of_net_moment_muB": 0.0}, "structure": {"cell": {"a": 4.31, "b": 5.911, "c": 8.889}, "sites": [["Ca", "4i", 0, 0, 0.3003], ["Mg", "2b", 0, 0.5, 0.5], ["Pd", "4g", 0, 0.2654, 0]], "relaxed_in": "r²SCAN", "starting_structure": "a calculated one from the Materials Project"}, "ground_state": {"method": "r²SCAN", "program": "dft", "energy_above_hull_meV_per_atom": 0, "magnetic_order": "none"}, "notes_on_the_results": {"notes": ["Relaxing moves the nearest atoms: 6 Pd by 0.08 Å inwards on average; 4 Mg by 0.04 to 3.37 Å inwards; 1 Ca by 0.06 Å inwards. One Mg atom moves into the empty site and leaves its own, so the defect is an antisite beside a vacancy of Mg. The distances that shorten by 0.4 Å or more, to under 3.6 Å, are 1 Ca–Mg from 6.58 to 3.43 Å, 2 Mg–Pd from 6.34 to 3.03 Å, 2 Mg–Pd from 4.66 to 3.03 Å, 2 Mg–Mg from 5.76 to 3.38 Å and 1 Mg–Mg from 4.31 to 3.42 Å.", "A learned potential (PET-OMat) gave DFT its first guess, and found no other low minimum by pushing the atoms around this vacancy. The potential also relaxed nearby atoms of other elements into the empty site. Only its lowest result was a further starting structure for DFT, with one Mg moved in from 3.4 Å away. That led to the lowest form. A form with the site still empty could persist behind a barrier, which wasn't calculated. Such a search can miss a still lower form. Also relaxed: the same site from its first guess, 0.47 eV higher (its largest move is Pd's 0.20 Å)."]}, "run_times": {"this_property": ["The learned potential PET-OMat, relaxations of a supercell with a vacancy (59 atoms, 1 defect position): 32 s on 16 vCPUs (AMD EPYC).", "r²SCAN relaxation in a fixed cell (59 atoms, 16 k-points, 4 steps): 55 s on 16 vCPUs (AMD EPYC).", "r²SCAN single point, 4 runs (59 atoms): from 28 s (16 k-points) to 2.0 min (128 k-points) on 16 vCPUs (AMD EPYC), summing to 5.1 min.", "r²SCAN single point, 2 runs (5 atoms): 8 s (192 k-points) and 26 s (1,536 k-points) on 4 vCPUs (AMD EPYC).", "r²SCAN relaxation in a fixed cell, 2 runs (16 k-points, 4 steps): 46 s (59 atoms) and 75 s (60 atoms) on 16 vCPUs.", "r²SCAN single point, 3 runs (59 atoms): from 92 s (16 k-points, spin-polarised) to 3.9 min (128 k-points) on 16 vCPUs (Intel Xeon), summing to 7.0 min.", "Together these used 4.2 vCPU-hours.", "Its runs, timed or not, include those on the perfect crystal, but not any shared ones behind its element's energy.", "Besides those, the learned potential PET-OMat, relaxations with an atom of another element moved into the empty site: 6 min on 16 vCPUs (AMD EPYC), for 64 vacancies at once."]}}